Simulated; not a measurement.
{"material": "Pt on InAlAs₂(110)", "family": "semiconductors under one contact", "design": {"semiconductor": "InAlAs2", "face": "(110)", "contact": "Pt"}, "name": "Pt on InAlAs₂(110)", "semiconductor": "InAlAs2", "semiconductor_face": "(110)", "contact": "Pt", "contact_structure": "fcc", "contact_space_group": "Fm-3m", "spin": "none, so any magnetic order is left out", "terminating_element": null, "segregated_element": null, "method": "Periodic cells of alternating semiconductor and contact, each with two interfaces and its own orientation of the contact, which takes the strain. The learned potential PET-MAD chose each cell's endings and arrangement. Our DFT code then relaxed all but the semiconductor's middle in r²SCAN (PAW, 480 eV). A barrier joins r²SCAN's Fermi level to the bulk's HSE06 band edges through the electrostatic potential in that middle, with spin–orbit coupling in the valence edge. It and the interface energy are means of the cell's two interfaces. The interface energy is against the bulk semiconductor and the strained contact, whose strain energy is the learned potential's, at the chemical potentials given, which are in the middle of any range that is left free, and against the pure element for any added atoms. That with no reservoir has each cell at the potentials that favour it least, of those that the two crystals allow with the difference between the two mixed elements held as given. A relaxation has settled once its forces are under 0.12 eV/Å and the next step promises under 0.03 eV, or once they are under 0.35 eV/Å and two steps have gained under 0.03 eV.", "check_against_measurements": {"summary": "The calculated electron barriers were compared with 84 published values, for cleanly laid metals and a few silicides on 16 semiconductors, and their difference between two semiconductors under one contact was 0.42 eV off (root mean square), or 0.38 eV without two partly finished cases. Diamond, SiC, GaN and ZnO were then set aside, as their barriers had been 0.6 to 1.2 eV off in separate checks of changing the contact, and on the other eleven it was 0.30 eV off, against 0.58 eV for predicting none, with barriers that were 0.16 eV too low on average, and nearly 0.4 eV on ZnS, ZnTe and CdTe. The difference between two contacts on one III–V crystal was worse than predicting none, and so was that between two nitrides or other such compounds on Si or Ge. On Ge, counting a later comparison, six of the seven contacts that were calculated under 0.35 eV measure 0.49 to 0.60. The ordered alloys, InAs, GaSb, AlSb, AlP, BP, BAs, BeTe, CdSe, the polar faces of CdS, compound contacts on any of these but Si and Ge, hole barriers, interface energies and the effect of changing the face are unchecked.", "properties": {"electron barrier": {"bar": "missed, with an error in a change of 0.42 eV, against a bar of 0.40 and 1.50 for predicting no change, once two partly finished cases are counted", "least_change_taken_as_resolved": "0.45 eV"}}, "failed": {"a barrier's change between two contacts on one III–V crystal": "an error in a change of 0.22 eV, against a bar of 0.40 and 0.17 for predicting no change", "a barrier's change between two nitrides or other such compounds on Si or Ge": "an error in a change of 0.36 eV, against a bar of 0.40 and 0.26 for predicting no change"}}, "notes": ["arsenic's chemical potential is against its layers as r²SCAN relaxed them, which lie much further apart than in grey arsenic", "every interface is clean and at 0 K; the search lets the outer 3 to 4 Å of each crystal mix, which for a reactive metal can take up most or all of the contact, as that may be only 11 Å thick", "the search is short and can miss the lowest arrangement, and the barriers have no image lowering or band bending", "the k-mesh is shifted to leave out the zone's centre, so states at a band's very edge aren't sampled; a negative barrier means that the Fermi level lies in the band, and its size is rough", "VASP supplied the band edges' small steps from the k-mesh to the true extrema, and the spin–orbit shift", "the two mixed elements' chemical potentials differ as the energies of formation of InAs and AlAs do, or as nearly as the contact allows", "InAlAs₂ is an ordered crystal, which stands for the alloy with equal parts"], "caution": "Some of these results are doubtful; see the notes after them.", "electron_barrier_eV": 0.54, "hole_barrier_eV": 0.82, "hse06_band_gap_eV": 1.36, "interface_energy_J_per_m2": -0.95, "interface_energy_with_no_reservoir_J_per_m2": -0.86, "values_are": "means over the cells", "cells_without_a_result": 0, "barrier_standard_error_eV": 0.07, "barrier_standard_error_is": "from the 0.14 eV by which such a contact's cells usually scatter", "chemical_potentials_against_the_elements_eV": {"In": -0.37, "Al": -0.85, "As": -0.37, "Pt": 0.0}, "cells": [{"contact_face": "(110)", "contact_strains_percent": [-0.1, -0.6], "area_angstrom2": 98.1, "formula": "Al28As51In25Pt79", "electron_barrier_eV": 0.66, "hole_barrier_eV": 0.7, "interface_energy_J_per_m2": -0.92, "rough_electron_barriers_at_the_semiconductors_upper_and_lower_faces_from_the_field_in_its_middle_eV": [0.84, 0.48], "k_mesh": [4, 2, 1], "largest_force_eV_per_angstrom": 0.111, "relaxation_settled": true, "thickest_mixed_layer_angstrom": 6.2, "contact_atoms": 79, "contact_atoms_over_3.6_angstrom_from_the_semiconductors": 14, "structure_from_the_learned_potential": {"lattice_angstrom": [[8.311, 0.0, 0.0], [0.0, 11.803, 0.0], [3.065, 3.315, 37.918]], "species": ["Pt", "Pt", "Pt", "Pt", "Pt", "Pt", "Pt", "Pt", "Pt", "As", "Al", "Al", "Al", "Pt", "Pt", "Pt", "Pt", "As", "Pt", "Pt", "Al", "As", "Pt", "Pt", "In", "Pt", "Pt", "Pt", "Pt", "Pt", "Pt", "Pt", "Pt", "As", "As", "As", "As", "As", "Pt", "In", "In", "In", "In", "Al", "Al", "Al", "Al", "As", "As", "As", "As", "As", "As", "As", "As", "In", "In", "In", "In", "Al", "As", "Al", "As", "Al", "As", "Al", "As", "As", "As", "As", "As", "In", "In", "In", "In", "Al", "As", "Al", "As", "Al", "As", "Al", "As", "As", "As", "As", "As", "In", "In", "In", "In", "Al", "As", "Al", "As", "Al", "As", "Al", "As", "As", "As", "As", "As", "In", "In", "In", "In", "Al", "As", "Al", "Al", "As", "Al", "As", "Pt", "As", "Pt", "As", "Pt", "Pt", "Pt", "In", "As", "Pt", "Pt", "Pt", "As", "As", "In", "Al", "Pt", "Pt", "In", "Pt", "Pt", "Pt", "Pt", "Pt", "Pt", "In", "As", "Pt", "As", "Al", "Al", "Al", "As", "Pt", "Pt", "Pt", "Pt", "Pt", "Pt", "Pt", "Pt", "Pt", "Pt", "Pt", "Pt", "Pt", "Pt", "Pt", "Pt", "Pt", "Pt", "Pt", "Pt", "Pt", "Pt", "Pt", "Pt", "Pt", "Pt", "Pt", "Pt", "Pt", "Pt", "Pt", "Pt", "Pt", "Pt", "Pt", "Pt"], "cartesian_positions_angstrom": [[3.37, 8.028, -15.581], [1.505, 1.456, -15.441], [4.313, 5.43, -15.374], [0.486, 4.028, -15.364], [6.203, 0.096, -15.449], [2.431, 10.674, -15.505], [7.06, 9.257, -15.327], [8.014, 6.636, -15.117], [5.275, 2.708, -15.084], [1.145, 8.676, -14.537], [3.926, 0.677, -14.264], [5.396, 7.333, -14.138], [7.663, 1.93, -14.079], [4.66, 9.964, -14.092], [2.847, 3.603, -14.035], [0.274, 11.183, -13.867], [6.397, 4.826, -13.665], [1.381, 5.582, -13.581], [2.955, 7.487, -12.976], [2.07, 1.287, -12.766], [6.978, 9.607, -12.83], [4.754, 3.464, -12.594], [6.123, 0.183, -12.768], [0.299, 3.607, -12.454], [2.496, 10.423, -12.265], [7.186, 7.164, -12.453], [4.872, 8.923, -11.547], [4.373, 1.523, -11.211], [1.219, 6.294, -11.133], [8.179, 1.083, -11.267], [0.379, 8.991, -10.94], [6.81, 4.86, -10.767], [2.762, 3.947, -11.002], [3.458, 7.132, -10.583], [5.603, 11.051, -10.539], [4.539, 5.066, -9.739], [-0.288, 11.0, -9.727], [0.553, 4.66, -9.446], [3.41, 11.181, -9.616], [6.636, 7.594, -9.88], [6.488, 2.411, -9.75], [1.963, 1.741, -9.806], [2.202, 9.005, -8.96], [3.988, 11.776, -7.32], [4.317, 5.864, -7.285], [0.148, 5.849, -7.246], [8.141, 11.811, -7.253], [6.39, 7.216, -7.309], [6.096, 1.382, -7.32], [2.207, 7.167, -7.144], [1.917, 1.332, -7.221], [8.311, 10.455, -5.194], [8.311, 4.554, -5.194], [4.156, 10.455, -5.194], [4.156, 4.554, -5.194], [6.233, 8.852, -5.194], [6.233, 2.951, -5.194], [2.078, 8.852, -5.194], [2.078, 2.951, -5.194], [8.311, 0.0, -3.117], [6.233, 7.249, -3.117], [8.311, 5.901, -3.117], [6.233, 1.348, -3.117], [4.156, 0.0, -3.117], [2.078, 7.249, -3.117], [4.156, 5.901, -3.117], [2.078, 1.348, -3.117], [8.311, 10.455, -1.039], [8.311, 4.554, -1.039], [4.156, 10.455, -1.039], [4.156, 4.554, -1.039], [6.233, 8.852, -1.039], [6.233, 2.951, -1.039], [2.078, 8.852, -1.039], [2.078, 2.951, -1.039], [8.311, 0.0, 1.039], [6.233, 7.249, 1.039], [8.311, 5.901, 1.039], [6.233, 1.348, 1.039], [4.156, 0.0, 1.039], [2.078, 7.249, 1.039], [4.156, 5.901, 1.039], [2.078, 1.348, 1.039], [8.311, 10.455, 3.117], [8.311, 4.554, 3.117], [4.156, 10.455, 3.117], [4.156, 4.554, 3.117], [6.233, 8.852, 3.117], [6.233, 2.951, 3.117], [2.078, 8.852, 3.117], [2.078, 2.951, 3.117], [8.311, 0.0, 5.194], [6.233, 7.249, 5.194], [8.311, 5.901, 5.194], [6.233, 1.348, 5.194], [4.156, 0.0, 5.194], [2.078, 7.249, 5.194], [4.156, 5.901, 5.194], [2.078, 1.348, 5.194], [4.164, 10.313, 7.078], [0.11, 10.399, 7.178], [4.016, 4.614, 7.319], [0.022, 4.52, 7.274], [6.132, 3.102, 7.186], [2.075, 2.878, 7.298], [6.311, 8.839, 7.382], [2.111, 8.658, 7.429], [4.21, 11.528, 9.191], [6.264, 1.316, 9.163], [0.11, 11.91, 9.104], [0.251, 5.948, 9.285], [2.252, 1.271, 9.376], [3.731, 5.778, 9.56], [6.073, 6.811, 9.358], [2.072, 7.52, 9.805], [3.684, 9.289, 10.327], [6.124, 9.003, 10.423], [-0.066, 10.244, 10.891], [5.919, 11.599, 11.18], [5.919, 2.621, 11.172], [1.727, 5.202, 11.282], [3.116, 2.846, 11.334], [7.811, 4.085, 11.758], [4.532, 5.058, 11.796], [7.198, 6.44, 11.536], [2.065, 9.67, 12.16], [3.643, 11.593, 12.279], [1.144, 7.418, 12.416], [6.378, 8.705, 13.061], [6.473, 1.284, 13.221], [-0.282, 11.036, 13.224], [6.148, 3.764, 13.659], [1.432, 1.26, 13.742], [0.667, 4.006, 13.908], [3.986, 2.001, 13.911], [5.228, 11.032, 13.985], [2.508, 6.161, 13.972], [3.648, 8.667, 14.185], [-0.428, 6.726, 14.282], [5.168, 6.245, 14.377], [2.922, 3.925, 15.099], [7.67, 1.825, 15.297], [0.346, 10.604, 15.603], [1.502, 7.715, 15.706], [7.072, 4.261, 15.824], [3.869, 12.106, 15.727], [5.301, 9.245, 15.918], [2.572, 9.962, 16.514], [6.429, 11.433, 16.562], [7.52, 8.593, 16.619], [1.606, 0.775, 16.577], [3.754, 7.339, 16.711], [1.125, 3.507, 16.69], [4.616, 4.766, 16.679], [5.325, 2.164, 16.608], [0.003, 6.042, 16.92], [6.874, 4.099, 18.252], [3.2, 2.765, 18.197], [-0.568, 1.517, 18.167], [5.996, 6.729, 18.253], [2.348, 5.423, 18.211], [4.979, 9.365, 18.265], [1.396, 8.044, 18.271], [3.998, 11.937, 18.14], [0.365, 10.648, 18.236], [4.587, 4.783, 19.669], [0.906, 3.462, 19.605], [5.465, 2.153, 19.547], [3.638, 7.367, 19.694], [-0.001, 6.085, 19.702], [2.686, 9.991, 19.658], [7.367, 8.712, 19.668], [1.743, 0.825, 19.59], [6.379, 11.33, 19.564], [2.215, 5.426, 21.157], [6.954, 4.18, 21.108], [3.21, 2.789, 21.015], [1.336, 8.049, 21.158], [5.983, 6.766, 21.09], [0.489, 10.659, 21.122], [5.037, 9.349, 21.079], [-0.517, 1.508, 20.963], [4.029, 11.943, 20.95]]}, "structure_relaxed_in_r2scan": {"lattice_angstrom": [[8.311, 0.0, 0.0], [0.0, 11.803, 0.0], [3.065, 3.311, 37.898]], "species": ["Pt", "Pt", "Pt", "Pt", "Pt", "Pt", "Pt", "Pt", "Pt", "As", "Al", "Al", "Al", "Pt", "Pt", "Pt", "Pt", "As", "Pt", "Pt", "Al", "As", "Pt", "Pt", "In", "Pt", "Pt", "Pt", "Pt", "Pt", "Pt", "Pt", "Pt", "As", "As", "As", "As", "As", "Pt", "In", "In", "In", "In", "Al", "Al", "Al", "Al", "As", "As", "As", "As", "As", "As", "As", "As", "In", "In", "In", "In", "Al", "As", "Al", "As", "Al", "As", "Al", "As", "As", "As", "As", "As", "In", "In", "In", "In", "Al", "As", "Al", "As", "Al", "As", "Al", "As", "As", "As", "As", "As", "In", "In", "In", "In", "Al", "As", "Al", "As", "Al", "As", "Al", "As", "As", "As", "As", "As", "In", "In", "In", "In", "Al", "As", "Al", "Al", "As", "Al", "As", "Pt", "As", "Pt", "As", "Pt", "Pt", "Pt", "In", "As", "Pt", "Pt", "Pt", "As", "As", "In", "Al", "Pt", "Pt", "In", "Pt", "Pt", "Pt", "Pt", "Pt", "Pt", "In", "As", "Pt", "As", "Al", "Al", "Al", "As", "Pt", "Pt", "Pt", "Pt", "Pt", "Pt", "Pt", "Pt", "Pt", "Pt", "Pt", "Pt", "Pt", "Pt", "Pt", "Pt", "Pt", "Pt", "Pt", "Pt", "Pt", "Pt", "Pt", "Pt", "Pt", "Pt", "Pt", "Pt", "Pt", "Pt", "Pt", "Pt", "Pt", "Pt", "Pt", "Pt"], "cartesian_positions_angstrom": [[3.363, 8.035, -15.57], [1.513, 1.436, -15.437], [4.299, 5.447, -15.334], [0.488, 4.001, -15.35], [6.181, 0.127, -15.465], [2.422, 10.669, -15.555], [7.027, 9.255, -15.346], [8.018, 6.646, -15.174], [5.272, 2.714, -15.08], [1.146, 8.696, -14.521], [3.9, 0.68, -14.29], [5.384, 7.353, -14.115], [7.658, 1.93, -14.081], [4.638, 9.984, -14.093], [2.847, 3.648, -13.964], [0.251, 11.192, -13.894], [6.402, 4.834, -13.684], [1.335, 5.617, -13.578], [2.936, 7.443, -12.964], [2.056, 1.3, -12.775], [6.957, 9.59, -12.843], [4.784, 3.458, -12.596], [6.095, 0.189, -12.786], [0.314, 3.609, -12.472], [2.498, 10.44, -12.27], [7.233, 7.143, -12.496], [4.85, 8.919, -11.553], [4.372, 1.542, -11.197], [1.218, 6.271, -11.102], [8.165, 1.084, -11.269], [0.378, 8.979, -10.964], [6.816, 4.844, -10.78], [2.744, 3.943, -10.982], [3.451, 7.127, -10.57], [5.617, 11.043, -10.563], [4.528, 5.054, -9.712], [-0.309, 10.979, -9.725], [0.565, 4.632, -9.445], [3.447, 11.185, -9.613], [6.626, 7.585, -9.935], [6.491, 2.41, -9.74], [1.964, 1.712, -9.797], [2.208, 9.024, -8.965], [3.981, 11.751, -7.323], [4.314, 5.878, -7.282], [0.141, 5.865, -7.252], [8.157, 11.811, -7.257], [6.388, 7.23, -7.336], [6.089, 1.366, -7.312], [2.201, 7.18, -7.147], [1.926, 1.325, -7.208], [8.311, 10.455, -5.194], [8.311, 4.554, -5.194], [4.156, 10.455, -5.194], [4.156, 4.554, -5.194], [6.233, 8.852, -5.194], [6.233, 2.951, -5.194], [2.078, 8.852, -5.194], [2.078, 2.951, -5.194], [8.311, 0.0, -3.117], [6.233, 7.249, -3.117], [8.311, 5.901, -3.117], [6.233, 1.348, -3.117], [4.156, 0.0, -3.117], [2.078, 7.249, -3.117], [4.156, 5.901, -3.117], [2.078, 1.348, -3.117], [8.311, 10.455, -1.039], [8.311, 4.554, -1.039], [4.156, 10.455, -1.039], [4.156, 4.554, -1.039], [6.233, 8.852, -1.039], [6.233, 2.951, -1.039], [2.078, 8.852, -1.039], [2.078, 2.951, -1.039], [8.311, 0.0, 1.039], [6.233, 7.249, 1.039], [8.311, 5.901, 1.039], [6.233, 1.348, 1.039], [4.156, 0.0, 1.039], [2.078, 7.249, 1.039], [4.156, 5.901, 1.039], [2.078, 1.348, 1.039], [8.311, 10.455, 3.117], [8.311, 4.554, 3.117], [4.156, 10.455, 3.117], [4.156, 4.554, 3.117], [6.233, 8.852, 3.117], [6.233, 2.951, 3.117], [2.078, 8.852, 3.117], [2.078, 2.951, 3.117], [8.311, 0.0, 5.194], [6.233, 7.249, 5.194], [8.311, 5.901, 5.194], [6.233, 1.348, 5.194], [4.156, 0.0, 5.194], [2.078, 7.249, 5.194], [4.156, 5.901, 5.194], [2.078, 1.348, 5.194], [4.166, 10.32, 7.083], [0.138, 10.402, 7.178], [4.044, 4.612, 7.318], [0.004, 4.509, 7.292], [6.13, 3.063, 7.205], [2.081, 2.902, 7.289], [6.326, 8.873, 7.343], [2.12, 8.646, 7.42], [4.18, 11.518, 9.201], [6.315, 1.25, 9.197], [0.185, 11.885, 9.126], [0.24, 5.968, 9.29], [2.281, 1.301, 9.372], [3.873, 5.822, 9.528], [6.191, 6.917, 9.316], [2.133, 7.464, 9.76], [3.628, 9.27, 10.326], [6.064, 9.052, 10.47], [-0.108, 10.253, 10.925], [5.789, 11.624, 11.202], [5.957, 2.674, 11.129], [1.774, 5.212, 11.298], [3.199, 2.833, 11.364], [7.925, 4.036, 11.73], [4.505, 5.103, 11.787], [7.09, 6.317, 11.614], [1.995, 9.642, 12.157], [3.513, 11.59, 12.339], [1.075, 7.376, 12.439], [6.349, 8.712, 13.078], [6.436, 1.316, 13.169], [-0.291, 11.064, 13.252], [6.132, 3.812, 13.61], [1.448, 1.319, 13.768], [0.657, 4.047, 13.922], [4.022, 2.042, 14.026], [5.204, 11.067, 13.967], [2.445, 6.198, 14.061], [3.609, 8.681, 14.184], [-0.484, 6.774, 14.332], [5.12, 6.259, 14.385], [2.905, 3.957, 15.13], [7.625, 1.868, 15.237], [0.386, 10.586, 15.611], [1.477, 7.764, 15.747], [7.048, 4.284, 15.811], [3.908, 12.124, 15.768], [5.223, 9.271, 15.922], [2.62, 9.961, 16.602], [6.477, 11.417, 16.545], [7.457, 8.622, 16.682], [1.603, 0.782, 16.546], [3.749, 7.314, 16.747], [1.095, 3.546, 16.715], [4.615, 4.741, 16.696], [5.383, 2.158, 16.715], [-0.01, 6.073, 16.93], [6.897, 4.103, 18.249], [3.182, 2.736, 18.192], [-0.536, 1.508, 18.141], [5.984, 6.717, 18.312], [2.361, 5.418, 18.245], [5.008, 9.344, 18.31], [1.374, 8.044, 18.281], [4.048, 11.927, 18.167], [0.384, 10.651, 18.251], [4.594, 4.75, 19.684], [0.915, 3.475, 19.59], [5.471, 2.14, 19.555], [3.642, 7.355, 19.715], [-0.007, 6.099, 19.719], [2.696, 9.974, 19.67], [7.373, 8.706, 19.694], [1.747, 0.819, 19.568], [6.398, 11.331, 19.553], [2.221, 5.425, 21.136], [6.942, 4.174, 21.082], [3.166, 2.774, 21.012], [1.331, 8.043, 21.176], [5.998, 6.764, 21.14], [0.469, 10.655, 21.11], [5.046, 9.339, 21.102], [-0.498, 1.509, 20.938], [4.035, 11.939, 20.942]]}}, {"contact_face": "(111)", "contact_strains_percent": [2.8, -3.2], "area_angstrom2": 73.6, "formula": "Al24As38In18Pt65", "electron_barrier_eV": 0.51, "hole_barrier_eV": 0.85, "interface_energy_J_per_m2": -1.02, "k_mesh": [4, 4, 1], "largest_force_eV_per_angstrom": 0.104, "relaxation_settled": true, "thickest_mixed_layer_angstrom": 5.0, "contact_atoms": 65, "contact_atoms_over_3.6_angstrom_from_the_semiconductors": 17, "structure_from_the_learned_potential": {"lattice_angstrom": [[4.156, 5.901, 0.0], [-8.311, 5.901, 0.0], [1.274, -2.159, 39.771]], "species": ["As", "Pt", "Pt", "Pt", "Pt", "Pt", "Pt", "Pt", "Pt", "Pt", "Pt", "Pt", "Al", "Al", "Pt", "Pt", "Al", "Pt", "Pt", "Al", "As", "Pt", "Al", "Pt", "Pt", "Pt", "Pt", "As", "Pt", "Pt", "As", "As", "In", "In", "In", "As", "Al", "Al", "Al", "As", "As", "As", "As", "As", "As", "In", "In", "In", "Al", "As", "Al", "As", "Al", "As", "As", "As", "As", "In", "In", "In", "Al", "As", "Al", "As", "Al", "As", "As", "As", "As", "In", "In", "In", "Al", "As", "Al", "As", "Al", "As", "As", "As", "As", "In", "In", "In", "Al", "Al", "As", "Al", "As", "As", "As", "As", "As", "Pt", "Pt", "In", "In", "Pt", "Pt", "Pt", "In", "Pt", "Pt", "Pt", "Pt", "Pt", "Al", "Pt", "Al", "As", "Pt", "Al", "Al", "As", "Pt", "Pt", "Pt", "Pt", "Pt", "Pt", "Pt", "Pt", "Pt", "Pt", "Pt", "Pt", "Pt", "Pt", "Pt", "Pt", "Pt", "Pt", "Pt", "Pt", "Pt", "Pt", "Pt", "Pt", "Pt", "Pt", "Pt", "Pt", "Pt", "Pt", "Pt"], "cartesian_positions_angstrom": [[-6.138, 4.535, -15.823], [-0.151, 2.53, -15.858], [-0.484, 5.291, -15.813], [-3.116, 6.288, -15.672], [1.713, 6.851, -15.753], [-4.08, 11.682, -15.593], [2.058, 4.087, -15.702], [-1.062, 8.063, -15.654], [-2.7, 3.608, -15.687], [-3.805, 8.931, -15.16], [-5.785, 7.112, -15.156], [-4.546, 4.624, -13.948], [0.414, 7.954, -13.763], [-0.838, 3.79, -13.756], [1.205, 5.403, -13.47], [-1.498, 6.238, -13.418], [-3.841, 7.031, -13.309], [0.418, 1.643, -13.425], [-4.328, 10.829, -12.977], [-5.939, 9.009, -13.321], [-2.096, 10.07, -12.341], [-2.652, 3.578, -12.186], [2.509, 7.044, -12.083], [-5.036, 6.034, -11.224], [0.177, 7.045, -11.265], [-3.831, 8.587, -11.3], [-0.14, 2.909, -10.988], [-7.424, 6.47, -11.152], [2.019, 4.718, -10.929], [-2.361, 5.978, -10.829], [-0.227, 5.065, -9.789], [-4.244, 10.645, -9.564], [-1.608, 8.416, -9.705], [-5.961, 8.272, -9.607], [-2.391, 2.552, -9.514], [-4.026, 4.711, -9.302], [-0.061, 5.886, -7.282], [-4.172, 11.764, -7.281], [-4.109, 5.943, -7.203], [2.057, 7.19, -7.25], [-2.061, 7.334, -7.303], [-6.233, 7.215, -7.255], [-4.156, 4.554, -5.194], [-4.156, 10.455, -5.194], [0.0, 4.554, -5.194], [-2.078, 8.852, -5.194], [2.078, 2.951, -5.194], [-2.078, 2.951, -5.194], [-4.156, 5.901, -3.117], [-2.078, 7.249, -3.117], [4.156, 5.901, -3.117], [-6.233, 7.249, -3.117], [0.0, 5.901, -3.117], [2.078, 7.249, -3.117], [-4.156, 4.554, -1.039], [-4.156, 10.455, -1.039], [0.0, 4.554, -1.039], [-2.078, 8.852, -1.039], [2.078, 2.951, -1.039], [-2.078, 2.951, -1.039], [-4.156, 5.901, 1.039], [-2.078, 7.249, 1.039], [4.156, 5.901, 1.039], [-6.233, 7.249, 1.039], [0.0, 5.901, 1.039], [2.078, 7.249, 1.039], [-4.156, 4.554, 3.117], [-4.156, 10.455, 3.117], [0.0, 4.554, 3.117], [-2.078, 8.852, 3.117], [-6.233, 8.852, 3.117], [-2.078, 2.951, 3.117], [-4.156, 5.901, 5.194], [-2.078, 7.249, 5.194], [4.156, 5.901, 5.194], [-6.233, 7.249, 5.194], [0.0, 5.901, 5.194], [2.078, 7.249, 5.194], [-4.134, 10.339, 7.166], [-4.124, 4.528, 7.218], [-0.041, 4.599, 7.329], [-6.288, 8.876, 7.268], [-2.056, 2.927, 7.309], [-2.018, 8.786, 7.338], [-4.21, 11.734, 9.13], [-4.215, 5.943, 9.193], [-6.315, 7.201, 9.293], [0.003, 5.96, 9.391], [2.112, 7.216, 9.394], [-2.228, 7.371, 9.646], [-4.457, 4.326, 11.041], [-4.256, 10.391, 11.229], [-0.073, 4.225, 11.578], [-2.348, 8.973, 11.569], [-0.757, 6.574, 11.632], [-6.429, 7.776, 11.841], [-1.732, 1.735, 12.039], [2.088, 4.368, 12.74], [-5.419, 5.499, 12.901], [0.224, 8.847, 12.897], [-3.115, 6.806, 13.146], [-4.009, 11.942, 13.137], [-1.636, 4.311, 13.553], [-3.836, 9.267, 14.004], [0.53, 6.259, 14.057], [-6.344, 7.611, 14.557], [0.45, 3.749, 14.794], [-1.416, 8.328, 14.983], [-6.532, 5.127, 15.158], [2.8, 6.092, 15.099], [-3.833, 5.048, 15.243], [-2.875, 2.696, 15.227], [-1.436, 5.911, 15.529], [-4.628, 8.431, 16.147], [0.563, 5.554, 16.921], [1.038, 2.849, 16.959], [-1.382, 1.608, 17.019], [-5.539, 6.368, 17.103], [-2.776, 7.035, 17.193], [-2.408, 9.714, 17.188], [-5.038, 10.611, 17.065], [-2.045, 4.226, 17.208], [-0.053, 8.272, 17.315], [-6.453, 7.72, 19.372], [1.451, 4.511, 19.324], [-1.203, 5.634, 19.37], [-3.892, 6.625, 19.572], [3.761, 6.16, 19.34], [1.131, 7.191, 19.451], [-1.692, 8.279, 19.542], [-4.255, 9.36, 19.389], [-0.781, 2.943, 19.304], [-3.542, 3.96, 19.51], [-6.129, 5.08, 19.479], [-5.918, 9.147, 21.661], [2.014, 5.94, 21.721], [-0.607, 7.016, 21.739], [-3.268, 8.071, 21.847], [0.121, 1.658, 21.662], [-2.465, 2.726, 21.797], [-0.926, 9.693, 21.911], [-3.646, 10.75, 21.707], [-0.257, 4.36, 21.682], [-2.864, 5.399, 21.905], [-5.482, 6.43, 21.789]]}, "structure_relaxed_in_r2scan": {"lattice_angstrom": [[4.156, 5.901, 0.0], [-8.311, 5.901, 0.0], [1.303, -2.161, 39.701]], "species": ["As", "Pt", "Pt", "Pt", "Pt", "Pt", "Pt", "Pt", "Pt", "Pt", "Pt", "Pt", "Al", "Al", "Pt", "Pt", "Al", "Pt", "Pt", "Al", "As", "Pt", "Al", "Pt", "Pt", "Pt", "Pt", "As", "Pt", "Pt", "As", "As", "In", "In", "In", "As", "Al", "Al", "Al", "As", "As", "As", "As", "As", "As", "In", "In", "In", "Al", "As", "Al", "As", "Al", "As", "As", "As", "As", "In", "In", "In", "Al", "As", "Al", "As", "Al", "As", "As", "As", "As", "In", "In", "In", "Al", "As", "Al", "As", "Al", "As", "As", "As", "As", "In", "In", "In", "Al", "Al", "As", "Al", "As", "As", "As", "As", "As", "Pt", "Pt", "In", "In", "Pt", "Pt", "Pt", "In", "Pt", "Pt", "Pt", "Pt", "Pt", "Al", "Pt", "Al", "As", "Pt", "Al", "Al", "As", "Pt", "Pt", "Pt", "Pt", "Pt", "Pt", "Pt", "Pt", "Pt", "Pt", "Pt", "Pt", "Pt", "Pt", "Pt", "Pt", "Pt", "Pt", "Pt", "Pt", "Pt", "Pt", "Pt", "Pt", "Pt", "Pt", "Pt", "Pt", "Pt", "Pt", "Pt"], "cartesian_positions_angstrom": [[-6.096, 4.554, -15.832], [-0.139, 2.535, -15.804], [-0.473, 5.287, -15.8], [-3.098, 6.281, -15.673], [1.711, 6.843, -15.751], [-4.053, 11.686, -15.622], [2.077, 4.075, -15.656], [-1.016, 8.068, -15.639], [-2.676, 3.609, -15.669], [-3.752, 8.921, -15.223], [-5.771, 7.166, -15.16], [-4.518, 4.636, -13.937], [0.438, 7.964, -13.74], [-0.861, 3.79, -13.714], [1.195, 5.404, -13.483], [-1.49, 6.262, -13.432], [-3.843, 7.067, -13.324], [0.381, 1.574, -13.405], [-4.374, 10.762, -13.053], [-5.992, 8.956, -13.276], [-2.117, 10.076, -12.392], [-2.671, 3.576, -12.116], [2.495, 7.042, -12.052], [-5.024, 5.986, -11.276], [0.163, 7.047, -11.256], [-3.877, 8.605, -11.328], [-0.156, 2.898, -10.957], [-7.401, 6.476, -11.135], [2.015, 4.739, -10.943], [-2.365, 5.991, -10.832], [-0.239, 5.065, -9.781], [-4.239, 10.634, -9.563], [-1.65, 8.449, -9.73], [-5.973, 8.28, -9.624], [-2.417, 2.54, -9.488], [-4.01, 4.705, -9.294], [-0.074, 5.878, -7.295], [-4.18, 11.771, -7.29], [-4.106, 5.951, -7.209], [2.047, 7.177, -7.233], [-2.063, 7.342, -7.303], [-6.232, 7.227, -7.264], [-4.156, 4.554, -5.194], [-4.156, 10.455, -5.194], [0.0, 4.554, -5.194], [-2.078, 8.852, -5.194], [2.078, 2.951, -5.194], [-2.078, 2.951, -5.194], [-4.156, 5.901, -3.117], [-2.078, 7.249, -3.117], [4.156, 5.901, -3.117], [-6.233, 7.249, -3.117], [0.0, 5.901, -3.117], [2.078, 7.249, -3.117], [-4.156, 4.554, -1.039], [-4.156, 10.455, -1.039], [0.0, 4.554, -1.039], [-2.078, 8.852, -1.039], [2.078, 2.951, -1.039], [-2.078, 2.951, -1.039], [-4.156, 5.901, 1.039], [-2.078, 7.249, 1.039], [4.156, 5.901, 1.039], [-6.233, 7.249, 1.039], [0.0, 5.901, 1.039], [2.078, 7.249, 1.039], [-4.156, 4.554, 3.117], [-4.156, 10.455, 3.117], [0.0, 4.554, 3.117], [-2.078, 8.852, 3.117], [-6.233, 8.852, 3.117], [-2.078, 2.951, 3.117], [-4.156, 5.901, 5.194], [-2.078, 7.249, 5.194], [4.156, 5.901, 5.194], [-6.233, 7.249, 5.194], [0.0, 5.901, 5.194], [2.078, 7.249, 5.194], [-4.13, 10.348, 7.161], [-4.114, 4.536, 7.221], [-0.029, 4.601, 7.316], [-6.279, 8.867, 7.289], [-2.046, 2.934, 7.307], [-2.011, 8.805, 7.336], [-4.164, 11.745, 9.135], [-4.164, 5.96, 9.213], [-6.274, 7.214, 9.326], [0.032, 5.956, 9.4], [2.137, 7.209, 9.365], [-2.15, 7.382, 9.62], [-4.46, 4.369, 11.082], [-4.264, 10.369, 11.217], [-0.106, 4.178, 11.513], [-2.35, 8.97, 11.536], [-0.704, 6.543, 11.676], [-6.39, 7.793, 11.912], [-1.724, 1.741, 12.015], [2.045, 4.429, 12.667], [-5.388, 5.534, 12.96], [0.216, 8.811, 12.899], [-3.059, 6.786, 13.151], [-4.019, 11.911, 13.122], [-1.654, 4.294, 13.536], [-3.825, 9.229, 13.976], [0.549, 6.252, 14.127], [-6.461, 7.554, 14.663], [0.465, 3.758, 14.75], [-1.42, 8.293, 15.004], [-6.539, 5.059, 15.143], [2.836, 6.068, 15.106], [-3.861, 5.002, 15.326], [-2.867, 2.687, 15.225], [-1.457, 5.852, 15.524], [-4.638, 8.409, 16.111], [0.504, 5.616, 17.004], [0.908, 2.897, 16.984], [-1.43, 1.553, 17.047], [-5.577, 6.361, 17.094], [-2.794, 7.025, 17.151], [-2.455, 9.697, 17.215], [-5.072, 10.579, 17.086], [-2.041, 4.193, 17.256], [-0.07, 8.396, 17.325], [-6.469, 7.705, 19.328], [1.435, 4.487, 19.318], [-1.221, 5.625, 19.398], [-3.904, 6.634, 19.529], [3.734, 6.135, 19.352], [1.114, 7.184, 19.437], [-1.716, 8.264, 19.523], [-4.267, 9.347, 19.395], [-0.802, 2.926, 19.325], [-3.574, 3.969, 19.539], [-6.126, 5.081, 19.471], [-5.889, 9.141, 21.625], [2.036, 5.944, 21.679], [-0.571, 7.037, 21.704], [-3.26, 8.066, 21.803], [0.146, 1.667, 21.613], [-2.432, 2.731, 21.744], [-0.929, 9.729, 21.868], [-3.635, 10.769, 21.671], [-0.217, 4.366, 21.655], [-2.837, 5.413, 21.853], [-5.496, 6.458, 21.731]]}}, {"contact_face": "(111)", "contact_strains_percent": [-0.6, -2.2], "area_angstrom2": 98.1, "formula": "Al30As52In24Pt85", "electron_barrier_eV": 0.5, "hole_barrier_eV": 0.86, "interface_energy_J_per_m2": -0.98, "rough_electron_barriers_at_the_semiconductors_upper_and_lower_faces_from_the_field_in_its_middle_eV": [0.4, 0.61], "k_mesh": [4, 2, 1], "largest_force_eV_per_angstrom": 0.07, "relaxation_settled": true, "thickest_mixed_layer_angstrom": 5.8, "contact_atoms": 85, "contact_atoms_over_3.6_angstrom_from_the_semiconductors": 24, "structure_from_the_learned_potential": {"lattice_angstrom": [[-8.311, 0.0, 0.0], [-4.156, -11.803, 0.0], [3.058, 2.937, 39.373]], "species": ["Al", "Pt", "Pt", "Pt", "Pt", "Pt", "Pt", "Pt", "Pt", "Pt", "Pt", "Pt", "Pt", "Pt", "Pt", "As", "Al", "Pt", "Al", "As", "Al", "Al", "Pt", "Pt", "Pt", "Pt", "Pt", "Pt", "Pt", "Pt", "Pt", "As", "As", "Pt", "Pt", "As", "In", "In", "Pt", "As", "As", "As", "In", "In", "Al", "Al", "Al", "Al", "As", "As", "As", "As", "As", "As", "As", "As", "In", "In", "In", "In", "Al", "As", "Al", "As", "Al", "As", "Al", "As", "As", "As", "As", "As", "In", "In", "In", "In", "Al", "As", "Al", "As", "Al", "As", "Al", "As", "As", "As", "As", "As", "In", "In", "In", "In", "Al", "As", "Al", "As", "Al", "As", "Al", "As", "As", "As", "As", "As", "In", "In", "In", "In", "Al", "Al", "Al", "Al", "As", "As", "As", "As", "As", "As", "As", "As", "In", "In", "In", "In", "As", "Pt", "Pt", "Pt", "Pt", "Pt", "Pt", "Pt", "As", "Pt", "As", "Pt", "Pt", "Pt", "Pt", "Pt", "Al", "Al", "Al", "Pt", "Al", "As", "Pt", "Pt", "Pt", "Pt", "Pt", "Pt", "Pt", "Pt", "Pt", "Pt", "Pt", "Pt", "Pt", "Pt", "Al", "Pt", "Pt", "Pt", "Pt", "Pt", "Pt", "Pt", "Pt", "Pt", "Pt", "Pt", "Pt", "Pt", "Pt", "Pt", "Pt", "Pt", "Pt", "Pt", "Pt", "Pt", "Pt", "Pt", "Pt", "Pt", "Pt", "Pt", "Pt", "Pt", "Pt"], "cartesian_positions_angstrom": [[-8.025, -5.872, -15.314], [-6.604, -8.189, -15.215], [-9.249, -3.567, -15.06], [-3.768, -3.546, -15.083], [-9.358, -8.219, -15.117], [-5.235, -5.876, -15.08], [-7.947, -1.119, -14.964], [-10.701, -10.626, -14.903], [-5.172, -1.174, -14.953], [-2.356, -5.85, -15.006], [-3.816, -8.215, -14.876], [-7.898, -10.511, -14.895], [-2.438, -1.094, -14.702], [-6.563, -3.57, -14.789], [-5.158, -10.552, -14.694], [-0.862, -2.141, -13.062], [-8.864, -11.618, -12.978], [-7.999, -7.204, -13.044], [-6.46, -5.308, -13.016], [-10.466, -8.156, -12.92], [-4.705, -2.766, -12.952], [-5.67, -8.34, -12.966], [-2.365, -4.099, -12.733], [-4.01, -6.474, -12.699], [-6.81, -1.405, -12.452], [-11.014, -10.436, -12.261], [-6.564, -10.502, -12.331], [-2.884, -1.4, -11.844], [-8.538, -5.178, -11.321], [-6.148, -3.791, -11.177], [-6.178, -6.867, -10.897], [-3.772, -4.824, -10.908], [-4.658, -10.713, -10.859], [-10.562, -6.87, -10.578], [-8.905, -11.391, -10.544], [-6.589, -1.293, -10.054], [-7.109, -9.361, -9.902], [-10.513, -9.385, -9.679], [-0.664, -0.953, -9.563], [-8.321, -6.885, -9.513], [-4.347, -7.513, -9.347], [-3.17, -1.121, -9.342], [-9.232, -3.544, -9.442], [-4.894, -3.11, -8.867], [-0.148, -0.01, -7.351], [-4.128, -6.076, -7.305], [-4.09, 0.12, -7.223], [-8.333, -5.883, -7.213], [-6.268, -10.231, -7.395], [-10.455, -10.505, -7.285], [-2.115, -4.585, -7.282], [-6.151, -4.643, -7.181], [-8.311, -7.249, -5.194], [-4.156, -7.249, -5.194], [-4.156, -1.348, -5.194], [-8.311, -1.348, -5.194], [-10.389, -8.852, -5.194], [-6.233, -8.852, -5.194], [-6.233, -2.951, -5.194], [-2.078, -2.951, -5.194], [-8.311, -5.901, -3.117], [-10.389, -10.455, -3.117], [-4.156, -5.901, -3.117], [-6.233, -10.455, -3.117], [-4.156, 0.0, -3.117], [-6.233, -4.554, -3.117], [0.0, 0.0, -3.117], [-2.078, -4.554, -3.117], [-8.311, -7.249, -1.039], [-4.156, -7.249, -1.039], [-4.156, -1.348, -1.039], [-8.311, -1.348, -1.039], [-10.389, -8.852, -1.039], [-6.233, -8.852, -1.039], [-6.233, -2.951, -1.039], [-2.078, -2.951, -1.039], [-8.311, -5.901, 1.039], [-10.389, -10.455, 1.039], [-4.156, -5.901, 1.039], [-6.233, -10.455, 1.039], [-4.156, 0.0, 1.039], [-6.233, -4.554, 1.039], [0.0, 0.0, 1.039], [-2.078, -4.554, 1.039], [-8.311, -7.249, 3.117], [-4.156, -7.249, 3.117], [-4.156, -1.348, 3.117], [-8.311, -1.348, 3.117], [-10.389, -8.852, 3.117], [-6.233, -8.852, 3.117], [-6.233, -2.951, 3.117], [-2.078, -2.951, 3.117], [-8.311, -5.901, 5.194], [-10.389, -10.455, 5.194], [-4.156, -5.901, 5.194], [-6.233, -10.455, 5.194], [-4.156, 0.0, 5.194], [-6.233, -4.554, 5.194], [0.0, 0.0, 5.194], [-2.078, -4.554, 5.194], [-4.196, -1.391, 7.226], [-8.274, -1.383, 7.232], [-8.348, -7.275, 7.24], [-4.118, -7.263, 7.264], [-2.079, -2.89, 7.214], [-6.233, -8.778, 7.226], [-10.39, -8.922, 7.339], [-6.238, -3.058, 7.387], [-8.384, 0.099, 9.161], [-4.061, 0.054, 9.177], [-8.432, -5.97, 9.299], [-4.112, -5.924, 9.319], [-2.094, -4.5, 9.274], [-6.243, -10.28, 9.348], [-10.371, -10.544, 9.459], [-6.268, -4.71, 9.536], [-3.338, -1.078, 11.307], [-0.764, -0.982, 11.302], [-9.274, -7.04, 11.453], [-3.447, -6.974, 11.531], [-1.754, -3.788, 11.77], [-6.288, -10.129, 12.071], [-10.346, -9.971, 12.075], [-6.321, -3.792, 12.056], [-6.301, -7.178, 12.775], [-3.992, -2.756, 12.943], [-8.417, -5.475, 13.113], [-4.208, -8.669, 13.115], [-8.246, -2.394, 13.087], [-4.21, 0.215, 13.204], [-8.355, -8.524, 13.26], [-12.362, -11.476, 13.231], [-3.85, -5.193, 13.394], [-6.024, -5.398, 14.493], [-6.218, -0.187, 14.666], [-2.06, -0.442, 14.798], [-2.011, -4.437, 14.906], [-6.113, -2.706, 14.874], [-10.437, -9.294, 15.056], [-6.246, -8.137, 15.069], [-9.207, -6.937, 15.202], [-7.827, -10.166, 15.24], [-4.681, -10.097, 15.268], [-3.574, -6.748, 15.231], [-3.692, -2.268, 15.364], [-8.947, -2.451, 15.429], [-6.262, -0.563, 17.081], [-6.201, -5.378, 17.16], [-9.034, -5.342, 17.194], [-6.284, -10.037, 17.25], [-3.503, -0.615, 17.239], [-7.685, -7.662, 17.298], [-0.681, -0.588, 17.199], [-9.046, -10.051, 17.363], [-11.785, -10.021, 17.385], [-7.578, -3.043, 17.278], [-2.184, -3.068, 17.324], [-10.453, -7.648, 17.384], [-4.891, -3.066, 17.33], [-4.895, -7.705, 17.424], [-3.522, -5.325, 17.406], [-4.894, -1.355, 19.618], [-7.665, -1.344, 19.543], [-6.312, -3.735, 19.632], [-2.124, -1.38, 19.608], [-9.041, -3.729, 19.637], [-7.699, -6.087, 19.629], [-3.541, -3.73, 19.628], [-10.461, -6.087, 19.619], [-9.071, -8.43, 19.735], [-4.917, -6.091, 19.609], [-3.525, -8.467, 19.796], [-10.433, -10.822, 19.704], [-6.301, -8.454, 19.72], [-4.901, -10.818, 19.643], [-7.671, -10.809, 19.676], [-6.304, -2.14, 21.964], [-9.064, -2.141, 21.934], [-7.712, -4.518, 21.98], [-3.523, -2.132, 22.046], [-2.132, -4.524, 21.912], [-9.088, -6.88, 22.161], [-4.94, -4.504, 21.913], [-3.522, -6.877, 22.009], [-10.462, -9.227, 22.167], [-6.312, -6.89, 22.043], [-4.897, -9.241, 22.127], [-7.667, 0.226, 22.0], [-7.678, -9.229, 22.055], [-2.125, 0.205, 22.005], [-4.888, 0.217, 22.024]]}, "structure_relaxed_in_r2scan": {"lattice_angstrom": [[-8.311, 0.0, 0.0], [-4.156, -11.803, 0.0], [3.117, 3.062, 39.368]], "species": ["Al", "Pt", "Pt", "Pt", "Pt", "Pt", "Pt", "Pt", "Pt", "Pt", "Pt", "Pt", "Pt", "Pt", "Pt", "As", "Al", "Pt", "Al", "As", "Al", "Al", "Pt", "Pt", "Pt", "Pt", "Pt", "Pt", "Pt", "Pt", "Pt", "As", "As", "Pt", "Pt", "As", "In", "In", "Pt", "As", "As", "As", "In", "In", "Al", "Al", "Al", "Al", "As", "As", "As", "As", "As", "As", "As", "As", "In", "In", "In", "In", "Al", "As", "Al", "As", "Al", "As", "Al", "As", "As", "As", "As", "As", "In", "In", "In", "In", "Al", "As", "Al", "As", "Al", "As", "Al", "As", "As", "As", "As", "As", "In", "In", "In", "In", "Al", "As", "Al", "As", "Al", "As", "Al", "As", "As", "As", "As", "As", "In", "In", "In", "In", "Al", "Al", "Al", "Al", "As", "As", "As", "As", "As", "As", "As", "As", "In", "In", "In", "In", "As", "Pt", "Pt", "Pt", "Pt", "Pt", "Pt", "Pt", "As", "Pt", "As", "Pt", "Pt", "Pt", "Pt", "Pt", "Al", "Al", "Al", "Pt", "Al", "As", "Pt", "Pt", "Pt", "Pt", "Pt", "Pt", "Pt", "Pt", "Pt", "Pt", "Pt", "Pt", "Pt", "Pt", "Al", "Pt", "Pt", "Pt", "Pt", "Pt", "Pt", "Pt", "Pt", "Pt", "Pt", "Pt", "Pt", "Pt", "Pt", "Pt", "Pt", "Pt", "Pt", "Pt", "Pt", "Pt", "Pt", "Pt", "Pt", "Pt", "Pt", "Pt", "Pt", "Pt", "Pt"], "cartesian_positions_angstrom": [[-8.095, -5.936, -15.327], [-6.685, -8.259, -15.231], [-9.319, -3.613, -15.104], [-3.87, -3.616, -15.104], [-9.422, -8.308, -15.099], [-5.296, -5.947, -15.104], [-8.03, -1.162, -14.966], [-10.784, -10.698, -14.904], [-5.26, -1.248, -14.965], [-2.418, -5.924, -15.095], [-3.873, -8.293, -14.894], [-7.987, -10.604, -14.907], [-2.515, -1.17, -14.722], [-6.646, -3.651, -14.79], [-5.26, -10.597, -14.716], [-0.917, -2.221, -13.056], [-8.915, -11.727, -12.96], [-8.033, -7.29, -13.036], [-6.505, -5.39, -13.03], [-10.512, -8.293, -12.883], [-4.711, -2.818, -12.946], [-5.713, -8.396, -12.986], [-2.372, -4.198, -12.804], [-4.028, -6.547, -12.753], [-6.865, -1.573, -12.488], [-11.02, -10.562, -12.239], [-6.661, -10.553, -12.388], [-2.92, -1.45, -11.85], [-8.564, -5.248, -11.305], [-6.127, -3.914, -11.17], [-6.174, -6.941, -10.91], [-3.786, -4.886, -10.935], [-4.749, -10.784, -10.921], [-10.572, -6.93, -10.588], [-8.899, -11.442, -10.506], [-6.598, -1.32, -10.095], [-7.124, -9.403, -9.928], [-10.614, -9.477, -9.713], [-0.667, -0.982, -9.544], [-8.332, -6.957, -9.51], [-4.349, -7.521, -9.317], [-3.169, -1.157, -9.31], [-9.222, -3.574, -9.453], [-4.899, -3.124, -8.888], [-0.149, -0.022, -7.353], [-4.133, -6.057, -7.304], [-4.076, 0.129, -7.235], [-8.331, -5.908, -7.233], [-6.252, -10.225, -7.388], [-10.451, -10.515, -7.276], [-2.113, -4.59, -7.277], [-6.172, -4.643, -7.19], [-8.311, -7.249, -5.194], [-4.156, -7.249, -5.194], [-4.156, -1.348, -5.194], [-8.311, -1.348, -5.194], [-10.389, -8.852, -5.194], [-6.233, -8.852, -5.194], [-6.233, -2.951, -5.194], [-2.078, -2.951, -5.194], [-8.311, -5.901, -3.117], [-10.389, -10.455, -3.117], [-4.156, -5.901, -3.117], [-6.233, -10.455, -3.117], [-4.156, 0.0, -3.117], [-6.233, -4.554, -3.117], [0.0, 0.0, -3.117], [-2.078, -4.554, -3.117], [-8.311, -7.249, -1.039], [-4.156, -7.249, -1.039], [-4.156, -1.348, -1.039], [-8.311, -1.348, -1.039], [-10.389, -8.852, -1.039], [-6.233, -8.852, -1.039], [-6.233, -2.951, -1.039], [-2.078, -2.951, -1.039], [-8.311, -5.901, 1.039], [-10.389, -10.455, 1.039], [-4.156, -5.901, 1.039], [-6.233, -10.455, 1.039], [-4.156, 0.0, 1.039], [-6.233, -4.554, 1.039], [0.0, 0.0, 1.039], [-2.078, -4.554, 1.039], [-8.311, -7.249, 3.117], [-4.156, -7.249, 3.117], [-4.156, -1.348, 3.117], [-8.311, -1.348, 3.117], [-10.389, -8.852, 3.117], [-6.233, -8.852, 3.117], [-6.233, -2.951, 3.117], [-2.078, -2.951, 3.117], [-8.311, -5.901, 5.194], [-10.389, -10.455, 5.194], [-4.156, -5.901, 5.194], [-6.233, -10.455, 5.194], [-4.156, 0.0, 5.194], [-6.233, -4.554, 5.194], [0.0, 0.0, 5.194], [-2.078, -4.554, 5.194], [-4.189, -1.388, 7.225], [-8.269, -1.381, 7.231], [-8.344, -7.287, 7.226], [-4.112, -7.265, 7.258], [-2.071, -2.889, 7.221], [-6.222, -8.788, 7.242], [-10.389, -8.924, 7.343], [-6.231, -3.058, 7.398], [-8.393, 0.1, 9.173], [-4.048, 0.087, 9.166], [-8.411, -5.983, 9.289], [-4.094, -5.942, 9.331], [-2.078, -4.513, 9.265], [-6.231, -10.243, 9.396], [-10.375, -10.534, 9.458], [-6.251, -4.716, 9.521], [-3.348, -1.065, 11.279], [-0.768, -0.998, 11.301], [-9.253, -7.04, 11.452], [-3.411, -7.035, 11.525], [-1.754, -3.825, 11.772], [-6.281, -10.157, 12.184], [-10.343, -10.028, 12.094], [-6.278, -3.828, 12.061], [-6.331, -7.178, 12.755], [-3.986, -2.732, 12.913], [-8.373, -5.472, 13.154], [-4.167, -8.727, 13.184], [-8.224, -2.447, 13.051], [-4.249, 0.154, 13.222], [-8.384, -8.528, 13.284], [-12.314, -11.564, 13.259], [-3.816, -5.21, 13.374], [-5.946, -5.43, 14.513], [-6.208, -0.218, 14.708], [-2.111, -0.371, 14.894], [-2.007, -4.455, 14.917], [-6.135, -2.736, 14.855], [-10.43, -9.316, 15.137], [-6.24, -8.168, 15.062], [-9.222, -6.953, 15.234], [-7.885, -10.162, 15.254], [-4.666, -10.133, 15.28], [-3.571, -6.719, 15.261], [-3.712, -2.285, 15.336], [-8.986, -2.437, 15.382], [-6.289, -0.56, 17.112], [-6.248, -5.34, 17.165], [-9.076, -5.342, 17.222], [-6.304, -10.066, 17.246], [-3.551, -0.636, 17.278], [-7.7, -7.661, 17.254], [-0.689, -0.615, 17.229], [-9.058, -10.047, 17.418], [-11.82, -10.03, 17.429], [-7.628, -3.048, 17.224], [-2.251, -3.068, 17.309], [-10.488, -7.651, 17.415], [-4.932, -3.035, 17.318], [-4.938, -7.696, 17.421], [-3.577, -5.331, 17.453], [-4.921, -1.351, 19.637], [-7.684, -1.341, 19.532], [-6.358, -3.735, 19.605], [-2.153, -1.362, 19.615], [-9.077, -3.712, 19.596], [-7.734, -6.094, 19.624], [-3.572, -3.724, 19.622], [-10.49, -6.074, 19.629], [-9.11, -8.425, 19.76], [-4.953, -6.092, 19.61], [-3.559, -8.464, 19.8], [-10.462, -10.818, 19.724], [-6.328, -8.447, 19.714], [-4.93, -10.815, 19.667], [-7.683, -10.797, 19.676], [-6.328, -2.088, 21.922], [-9.076, -2.097, 21.895], [-7.728, -4.487, 21.962], [-3.538, -2.092, 22.02], [-2.147, -4.473, 21.897], [-9.121, -6.836, 22.158], [-4.96, -4.45, 21.899], [-3.555, -6.836, 21.985], [-10.483, -9.181, 22.164], [-6.326, -6.85, 22.024], [-4.916, -9.214, 22.129], [-7.678, 0.271, 22.006], [-7.701, -9.184, 22.044], [-2.152, 0.246, 21.992], [-4.89, 0.265, 22.02]]}}, {"contact_face": "(111)", "contact_strains_percent": [3.1, -3.5], "area_angstrom2": 73.6, "formula": "Al21As39In20Pt66", "electron_barrier_eV": 0.5, "hole_barrier_eV": 0.86, "interface_energy_J_per_m2": -0.9, "rough_electron_barriers_at_the_semiconductors_upper_and_lower_faces_from_the_field_in_its_middle_eV": [0.58, 0.41], "k_mesh": [4, 4, 1], "largest_force_eV_per_angstrom": 0.054, "relaxation_settled": true, "thickest_mixed_layer_angstrom": 5.3, "contact_atoms": 66, "contact_atoms_over_3.6_angstrom_from_the_semiconductors": 20, "structure_from_the_learned_potential": {"lattice_angstrom": [[4.156, 5.901, 0.0], [-8.311, 5.901, 0.0], [-3.125, 3.193, 40.149]], "species": ["Pt", "Pt", "Pt", "Pt", "Pt", "Pt", "Pt", "Pt", "Pt", "Pt", "Pt", "Al", "Al", "Al", "Pt", "Pt", "Pt", "Pt", "Pt", "In", "As", "Pt", "As", "Pt", "Pt", "Pt", "As", "Pt", "Pt", "In", "As", "As", "In", "As", "In", "Al", "Al", "As", "Al", "As", "As", "As", "As", "As", "In", "In", "In", "Al", "As", "Al", "As", "Al", "As", "As", "As", "As", "In", "In", "In", "Al", "As", "Al", "As", "Al", "As", "As", "As", "As", "In", "In", "In", "Al", "As", "Al", "As", "Al", "As", "As", "As", "As", "In", "In", "In", "Al", "Al", "Al", "As", "As", "As", "As", "In", "As", "As", "In", "In", "Pt", "Pt", "Pt", "Pt", "Pt", "As", "Pt", "Pt", "Pt", "Al", "Pt", "Pt", "Pt", "As", "Pt", "In", "Al", "Al", "Pt", "Pt", "Pt", "Pt", "Pt", "Pt", "Pt", "Pt", "Pt", "Pt", "As", "Pt", "Pt", "Pt", "Pt", "Pt", "Pt", "Pt", "Pt", "Pt", "Pt", "Pt", "Pt", "Pt", "Pt", "Pt", "Pt", "Pt", "Pt", "Pt", "Pt", "Pt", "Pt"], "cartesian_positions_angstrom": [[0.071, 2.68, -15.717], [-3.712, 7.022, -15.574], [3.469, 5.883, -15.529], [0.792, 5.339, -15.566], [-1.837, 4.84, -15.557], [-1.056, 7.504, -15.522], [-6.37, 6.433, -15.504], [-2.991, 9.682, -15.436], [-2.583, 2.134, -15.462], [-4.493, 4.278, -15.331], [-5.656, 9.194, -15.304], [-1.191, 3.266, -13.68], [-3.325, 5.585, -13.556], [0.093, 8.314, -13.422], [1.984, 6.227, -13.341], [-5.17, 7.4, -13.263], [0.428, 1.407, -13.274], [-2.443, 8.056, -13.202], [-0.777, 5.645, -12.994], [-6.603, 4.948, -12.932], [2.202, 3.793, -12.821], [-2.728, 3.859, -11.889], [-0.961, 0.985, -11.296], [-4.107, 9.194, -11.257], [0.056, 3.298, -11.186], [-1.162, 9.285, -11.088], [-1.87, 6.862, -11.07], [-4.316, 6.103, -11.089], [0.72, 7.138, -11.001], [-6.178, 7.794, -10.126], [0.773, 5.071, -9.647], [-4.881, 10.842, -9.644], [-2.011, 3.003, -9.324], [-4.178, 4.592, -9.193], [-2.629, 9.216, -8.861], [0.102, 5.917, -7.306], [-4.091, 11.766, -7.297], [-6.262, 7.335, -7.418], [-4.235, 5.976, -7.16], [2.184, 7.291, -7.254], [-2.082, 7.184, -7.272], [-4.156, 4.554, -5.194], [-4.156, 10.455, -5.194], [0.0, 4.554, -5.194], [-2.078, 8.852, -5.194], [2.078, 2.951, -5.194], [-2.078, 2.951, -5.194], [-4.156, 5.901, -3.117], [-2.078, 7.249, -3.117], [4.156, 5.901, -3.117], [-6.233, 7.249, -3.117], [0.0, 5.901, -3.117], [2.078, 7.249, -3.117], [-4.156, 4.554, -1.039], [-4.156, 10.455, -1.039], [0.0, 4.554, -1.039], [-2.078, 8.852, -1.039], [2.078, 2.951, -1.039], [-2.078, 2.951, -1.039], [-4.156, 5.901, 1.039], [-2.078, 7.249, 1.039], [4.156, 5.901, 1.039], [-6.233, 7.249, 1.039], [0.0, 5.901, 1.039], [2.078, 7.249, 1.039], [-4.156, 4.554, 3.117], [-4.156, 10.455, 3.117], [0.0, 4.554, 3.117], [-2.078, 8.852, 3.117], [-6.233, 8.852, 3.117], [-2.078, 2.951, 3.117], [-4.156, 5.901, 5.194], [-2.078, 7.249, 5.194], [4.156, 5.901, 5.194], [-6.233, 7.249, 5.194], [0.0, 5.901, 5.194], [2.078, 7.249, 5.194], [0.007, 4.532, 7.223], [-4.173, 10.429, 7.264], [-4.155, 4.562, 7.284], [-2.08, 2.964, 7.243], [-2.082, 8.875, 7.272], [-6.242, 8.815, 7.328], [-0.018, 5.988, 9.188], [-4.136, 11.744, 9.338], [-4.132, 5.888, 9.373], [2.104, 7.216, 9.276], [-2.099, 7.289, 9.37], [-6.228, 7.211, 9.447], [-0.028, 4.721, 11.276], [-1.966, 2.928, 11.33], [-4.04, 4.667, 11.56], [-4.106, 10.816, 11.739], [-2.095, 7.896, 11.947], [-6.491, 8.101, 11.92], [1.904, 4.78, 12.842], [-0.476, 1.104, 12.852], [-1.904, 10.374, 12.86], [-0.812, 5.994, 13.235], [-4.314, 8.886, 13.362], [1.213, 7.334, 13.481], [-3.584, 5.935, 13.641], [0.031, 3.336, 14.299], [-6.136, 6.934, 14.379], [-6.002, 9.382, 15.305], [-0.902, 7.879, 15.319], [1.182, 5.721, 15.441], [-2.847, 10.242, 15.384], [-3.355, 7.689, 15.415], [-2.394, 2.751, 15.442], [-0.271, 0.683, 15.502], [-4.494, 4.491, 15.476], [-1.438, 5.082, 15.52], [-5.153, 7.909, 17.171], [-3.187, 5.815, 17.308], [1.351, 4.1, 17.632], [2.321, 6.934, 17.701], [-0.453, 6.338, 17.628], [-4.343, 10.554, 17.657], [-5.83, 5.317, 17.61], [-3.921, 3.114, 17.678], [-1.304, 3.75, 17.714], [-2.443, 8.506, 17.675], [0.766, 1.59, 18.131], [-3.88, 9.047, 19.952], [-4.624, 6.399, 19.838], [-1.245, 9.614, 19.966], [2.543, 5.323, 19.969], [-6.488, 8.561, 20.016], [-7.267, 5.84, 20.017], [0.663, 7.488, 20.027], [-0.108, 4.827, 19.966], [-0.865, 2.128, 20.074], [-1.983, 6.93, 19.892], [-2.778, 4.277, 19.936], [-5.368, 9.666, 22.263], [-6.116, 6.962, 22.325], [-2.727, 10.181, 22.297], [1.052, 5.92, 22.319], [0.3, 3.214, 22.336], [3.707, 6.425, 22.347], [-0.823, 8.019, 22.324], [-1.566, 5.352, 22.218], [-2.343, 2.684, 22.37], [-3.47, 7.492, 22.19], [-4.245, 4.818, 22.201]]}, "structure_relaxed_in_r2scan": {"lattice_angstrom": [[4.156, 5.901, 0.0], [-8.311, 5.901, 0.0], [-3.131, 3.293, 40.105]], "species": ["Pt", "Pt", "Pt", "Pt", "Pt", "Pt", "Pt", "Pt", "Pt", "Pt", "Pt", "Al", "Al", "Al", "Pt", "Pt", "Pt", "Pt", "Pt", "In", "As", "Pt", "As", "Pt", "Pt", "Pt", "As", "Pt", "Pt", "In", "As", "As", "In", "As", "In", "Al", "Al", "As", "Al", "As", "As", "As", "As", "As", "In", "In", "In", "Al", "As", "Al", "As", "Al", "As", "As", "As", "As", "In", "In", "In", "Al", "As", "Al", "As", "Al", "As", "As", "As", "As", "In", "In", "In", "Al", "As", "Al", "As", "Al", "As", "As", "As", "As", "In", "In", "In", "Al", "Al", "Al", "As", "As", "As", "As", "In", "As", "As", "In", "In", "Pt", "Pt", "Pt", "Pt", "Pt", "As", "Pt", "Pt", "Pt", "Al", "Pt", "Pt", "Pt", "As", "Pt", "In", "Al", "Al", "Pt", "Pt", "Pt", "Pt", "Pt", "Pt", "Pt", "Pt", "Pt", "Pt", "As", "Pt", "Pt", "Pt", "Pt", "Pt", "Pt", "Pt", "Pt", "Pt", "Pt", "Pt", "Pt", "Pt", "Pt", "Pt", "Pt", "Pt", "Pt", "Pt", "Pt", "Pt", "Pt"], "cartesian_positions_angstrom": [[0.074, 2.668, -15.722], [-3.692, 7.019, -15.601], [3.458, 5.892, -15.57], [0.786, 5.336, -15.573], [-1.84, 4.835, -15.583], [-1.045, 7.499, -15.506], [-6.361, 6.42, -15.527], [-2.985, 9.674, -15.473], [-2.584, 2.145, -15.457], [-4.488, 4.276, -15.352], [-5.648, 9.189, -15.307], [-1.184, 3.271, -13.685], [-3.342, 5.569, -13.569], [0.117, 8.366, -13.414], [1.998, 6.21, -13.375], [-5.15, 7.356, -13.287], [0.433, 1.427, -13.303], [-2.469, 8.077, -13.244], [-0.773, 5.684, -13.083], [-6.634, 4.948, -12.998], [2.2, 3.783, -12.849], [-2.658, 3.924, -11.879], [-0.96, 0.977, -11.318], [-4.134, 9.177, -11.239], [0.065, 3.338, -11.193], [-1.098, 9.329, -11.188], [-1.872, 6.882, -11.144], [-4.339, 6.104, -11.061], [0.736, 7.157, -10.99], [-6.195, 7.806, -10.116], [0.806, 5.082, -9.627], [-4.859, 10.816, -9.583], [-1.999, 2.974, -9.319], [-4.158, 4.57, -9.184], [-2.542, 9.074, -8.972], [0.097, 5.896, -7.316], [-4.136, 11.803, -7.282], [-6.288, 7.336, -7.406], [-4.264, 5.971, -7.172], [2.15, 7.296, -7.227], [-2.092, 7.163, -7.246], [-4.156, 4.554, -5.194], [-4.156, 10.455, -5.194], [0.0, 4.554, -5.194], [-2.078, 8.852, -5.194], [2.078, 2.951, -5.194], [-2.078, 2.951, -5.194], [-4.156, 5.901, -3.117], [-2.078, 7.249, -3.117], [4.156, 5.901, -3.117], [-6.233, 7.249, -3.117], [0.0, 5.901, -3.117], [2.078, 7.249, -3.117], [-4.156, 4.554, -1.039], [-4.156, 10.455, -1.039], [0.0, 4.554, -1.039], [-2.078, 8.852, -1.039], [2.078, 2.951, -1.039], [-2.078, 2.951, -1.039], [-4.156, 5.901, 1.039], [-2.078, 7.249, 1.039], [4.156, 5.901, 1.039], [-6.233, 7.249, 1.039], [0.0, 5.901, 1.039], [2.078, 7.249, 1.039], [-4.156, 4.554, 3.117], [-4.156, 10.455, 3.117], [0.0, 4.554, 3.117], [-2.078, 8.852, 3.117], [-6.233, 8.852, 3.117], [-2.078, 2.951, 3.117], [-4.156, 5.901, 5.194], [-2.078, 7.249, 5.194], [4.156, 5.901, 5.194], [-6.233, 7.249, 5.194], [0.0, 5.901, 5.194], [2.078, 7.249, 5.194], [0.015, 4.533, 7.241], [-4.168, 10.419, 7.247], [-4.147, 4.55, 7.264], [-2.069, 2.954, 7.255], [-2.076, 8.869, 7.272], [-6.239, 8.806, 7.34], [-0.022, 5.976, 9.227], [-4.116, 11.725, 9.329], [-4.128, 5.885, 9.35], [2.119, 7.191, 9.275], [-2.103, 7.297, 9.361], [-6.222, 7.208, 9.46], [-0.087, 4.767, 11.36], [-1.95, 2.909, 11.327], [-4.071, 4.584, 11.472], [-4.159, 10.712, 11.696], [-2.102, 7.905, 11.949], [-6.496, 7.955, 12.004], [1.885, 4.65, 12.828], [-0.515, 0.992, 12.833], [-1.94, 10.388, 12.822], [-0.84, 6.065, 13.312], [-4.323, 8.845, 13.453], [1.251, 7.346, 13.5], [-3.575, 5.806, 13.551], [-0.12, 3.319, 14.19], [-6.09, 6.804, 14.458], [-6.191, 9.269, 15.245], [-0.974, 7.869, 15.452], [1.147, 5.671, 15.439], [-2.759, 10.171, 15.428], [-3.384, 7.501, 15.356], [-2.474, 2.783, 15.464], [-0.279, 0.579, 15.469], [-4.445, 4.518, 15.515], [-1.449, 5.081, 15.554], [-5.08, 7.959, 17.098], [-3.151, 5.856, 17.394], [1.385, 4.094, 17.607], [2.343, 6.921, 17.677], [-0.427, 6.364, 17.682], [-4.297, 10.572, 17.668], [-5.796, 5.375, 17.634], [-3.921, 3.166, 17.726], [-1.294, 3.757, 17.705], [-2.428, 8.551, 17.748], [0.706, 1.651, 18.082], [-3.875, 9.085, 19.956], [-4.613, 6.447, 19.869], [-1.244, 9.666, 20.001], [2.557, 5.356, 19.957], [-6.469, 8.583, 19.96], [-7.262, 5.877, 19.993], [0.68, 7.517, 20.024], [-0.074, 4.817, 19.959], [-0.848, 2.138, 20.065], [-1.96, 6.948, 19.919], [-2.756, 4.315, 19.937], [-5.356, 9.72, 22.207], [-6.115, 7.032, 22.277], [-2.729, 10.25, 22.298], [1.051, 5.987, 22.282], [0.317, 3.269, 22.301], [3.708, 6.473, 22.331], [-0.836, 8.068, 22.295], [-1.558, 5.406, 22.211], [-2.342, 2.756, 22.311], [-3.469, 7.546, 22.167], [-4.247, 4.863, 22.189]]}}], "notes_on_the_results": {"notes": ["in all of its cells the two crystals have mixed, so the interface isn't abrupt: the barrier there is that of the mixed layer found, and not of the contact's own crystal and face, and the interface energy includes the heat of that reaction, as far as this thin cell and short search let it go", "the search could add or remove atoms at the chemical potentials given, as if from a reservoir, and the interface energy includes what that gained; had the two crystals been their only source, with pure elements left over or the alloy's proportions shifted, the same cells would give −0.86 J/m², or less if those elements reacted in turn"]}, "run_times": ["structure search with the learned potential PET-MAD, 8 runs (92 to 191 atoms): 386 to 1,378 s each on 16 vCPUs (AMD EPYC).", "r²SCAN relaxation in our DFT code, 3 runs (145 to 183 atoms): 366 to 474 s each on 16 vCPUs (AMD EPYC, Intel Xeon).", "r²SCAN single point in our DFT code (183 atoms): 980 s on 60 vCPUs (Intel Xeon).", "r²SCAN single point in our DFT code, 3 runs (145 to 191 atoms): 126 to 168 s each on 60 vCPUs (AMD EPYC, Intel Xeon).", "r²SCAN relaxation in our DFT code (191 atoms): 353 s on 60 vCPUs (AMD EPYC)."]}